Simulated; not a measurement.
{"formula": "Mn2FeRh3", "space_group": "P4/mmm", "property": "magnetocrystalline anisotropy and orbital moments", "method": {"name": "r²SCAN with spin–orbit coupling, in the projected form, by second variation, summed by tetrahedra", "program": "dft", "known_error": "On 20 ferromagnetic metals in our tests, given their measured structures and orders, it had the measured easy direction for 16 and the anisotropy constant within a factor of two for 10, but another order can reverse its sign. r²SCAN has no unique form for spins that can tilt. On 60 random magnets with small cells, in the DFT code but with smearing, older PAW data and coarser k-meshes, the spin–orbit part in its multicollinear form, which we trust less, differed from the projected form's by a median of 21%, and had the other sign for 6. In the projected form, second variation came within 10% of self-consistent runs for 56 of the 58 of those that had both."}, "notes": ["These values belong to the calculated collinear order, which may well not be the real one, and another order would have others.", "The anisotropy is for 0 K, and includes the dipolar energy. We haven't tested the orbital moments against measurements.", "An element's sites are numbered as they come in the structure.", "The remaining notes are on the crystal's structure and ground state.", "r²SCAN puts the magnetic metals Cr, Fe and Co too low in energy beside many of their compounds, so one that has been made can seem unstable, most of all where that element is among its competing phases.", "r²SCAN can give a metal moments that are too large, or that the real one lacks, and can choose the wrong order.", "r²SCAN's large moments on Mn made several metals' volumes over 5% too large in our tests."], "caution": "Some of these results are doubtful; see the notes after them.", "structure": {"cell": {"a": 3.019, "c": 9.082}, "sites": [["Mn", "2g", 0, 0, 0.3341], ["Fe", "1a", 0, 0, 0], ["Rh", "1d", 0.5, 0.5, 0.5], ["Rh", "2h", 0.5, 0.5, 0.1601]], "relaxed_in": "r²SCAN", "starting_structure": "a guess, made by putting other elements into another crystal's structure, and relaxing or resizing it with learned potentials"}, "values": {"anisotropy_constant_MJ_per_m3": -0.28, "anisotropy_energy_meV_per_magnetic_atom": -0.048, "easy_plane_at_right_angles_to": "c", "direction_is_clear_of_the_k_point_error": false, "spin_magnetisation_T": 1.87, "orbital_moments_μB": {"spins along c": {"Mn": 0.019, "Fe": 0.06, "Rh1": -0.006, "Rh2": 0.047}, "spins along a": {"Mn": 0.018, "Fe": 0.058, "Rh1": -0.008, "Rh2": 0.047}}}, "ground_state": {"method": "r²SCAN", "program": "dft", "energy_above_hull_meV_per_atom": 6, "magnetic_order": "ferromagnetic"}, "notes_on_the_results": {"notes": ["Spin–orbit coupling is added to the collinear state by second variation. In r²SCAN the spin moments within atomic spheres are Mn 3.80, Fe 3.46, Rh1 0.52, Rh2 0.91 μB. The magnetic atoms are taken to be those of Mn and Fe.", "The spins come out lying in the plane at right angles to c. Along c they cost 0.048 meV per magnetic atom more, so K = −0.279 MJ/m³, to within about 0.181 from the k-points and how they are summed. K is too near its error, so which direction is easier isn't settled.", "In meV per magnetic atom, the energy along a less that along c is made of +0.0152 from spin–orbit coupling in second variation with smearing, −0.0623 from removing the smearing and −0.0010 from the dipolar fields between the atoms (without a sample's shape). Half the change in each element's spin–orbit energy is Mn −0.0571, Fe +0.0233, Rh +0.0492. That splits what two elements cause together equally between them, and would add up to the first part if second order were exact. The shares leave out what removing the smearing adds, so they are at best a rough guide to which element causes the anisotropy.", "Orbital moments are means over a site's atoms, projected on orthogonalised (Löwdin) atomic orbitals, in second variation, and positive where parallel to the atom's spin.", "The anisotropy field 2|K|/M would be 0.376 T, but no field, magnetic hardness or energy product is given as a value, since K's sign isn't settled.", "The elements' parts nearly cancel, so second variation may be far off a self-consistent result.", "The dipolar part is summed over the spin density of the run without spin–orbit coupling. It leaves out each atom's field on itself, taking an atom to be all the points that lie nearest to it.", "In its projected form, r²SCAN sees the spin density only along the direction that is being tested, so a tilt of the spins away from that direction has no exchange field.", "The finest k-mesh has 11,664 points. The directions' energies are summed on it by tetrahedra, which have no smearing but converge more slowly with the k-mesh. The density, the spin and orbital moments and the elements' shares have a Gaussian smearing of 0.1 eV. The PAW data and the cutoff, of 561 eV, are the defaults of the DFT code.", "The remaining notes are on the crystal's structure and ground state.", "The ground state leaves out spin–orbit coupling, which is strong on Rh, and can change or remove the moments, and with them the order and any gap."]}, "run_times": {"this_property": ["r²SCAN single point (6 atoms, 432 k-points, spin-polarised): 12 s on 4 vCPUs (Intel Xeon).", "NumPy and SciPy, dipolar sum over the spin density: 2 s on 4 vCPUs (Intel Xeon).", "r²SCAN single point with force-theorem magnetic anisotropy, continued from the converged state, 2 runs (6 atoms, 432 k-points, spin-polarised): 94 s (3,456-point k-mesh for the non-self-consistent bands) and 3.5 min (11,664-point k-mesh for the non-self-consistent bands) on 4 vCPUs (Intel Xeon).", "Together these used 21 vCPU-minutes."]}}